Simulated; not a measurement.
{"formula": "BaPuV2O8", "space_group": "C2/m", "property": "band gap", "method": {"name": "HSE06, without phonons or spin–orbit coupling", "program": "dft", "known_error": "We have no test on such magnets, and in our tests on four magnetic dioxides of actinides HSE06 missed the measured gap by 0.3 eV on average."}, "notes": ["The least direct gap is taken within one spin.", "Spin–orbit coupling, which is left out, splits a partly filled f shell, and may change this gap markedly.", "Coordinates of k are in the reciprocal axes of the conventional cell.", "The remaining notes are on the crystal's structure and ground state.", "A partly filled 5f shell has several states in r²SCAN, and a calculation can end in one that is up to 0.1 eV per atom above the lowest, with another gap and another ranking of the magnetic orders.", "r²SCAN puts the filled 5f levels of plutonium too high and the empty ones too low, so the real gap may be much wider than r²SCAN's, as it was by 1.5 to 2 eV in our tests of three dioxides.", "r²SCAN can choose the wrong magnetic order, or give one to a crystal that really has none."], "caution": "The crystal's structure or ground state is in some doubt; see the notes after the results.", "structure": {"cell": {"a": 8.783, "b": 5.776, "c": 8.092, "beta": 92.5}, "sites": [["Ba", "2a", 0, 0, 0], ["Pu", "2c", 0, 0, 0.5], ["V", "4i", 0.3776, 0, 0.7299], ["O", "4i", 0.2435, 0, 0.5707], ["O", "4i", 0.3046, 0, 0.915], ["O", "8j", -0.0149, 0.249, 0.711]], "relaxed_in": "r²SCAN", "starting_structure": "a calculated one from the Open Quantum Materials Database"}, "values": {"band_gap_eV": 3.27, "gap_type": "indirect", "valence_top_at": "zone-boundary point k = (0.5, 0.5, 0)", "conduction_bottom_at": "Γ", "least_direct_gap_eV": 3.33, "least_direct_gap_at": "Γ", "band_gap_with_spin_orbit_eV": null}, "ground_state": {"method": "r²SCAN", "program": "dft", "energy_above_hull_meV_per_atom": 26, "band_gap_eV": 1.25, "band_gap_with_spin_orbit_eV": 1.24, "magnetic_order": "ferromagnetic", "kind_of_order_is_decided_in_this_method": false}, "notes_on_the_results": {"notes": ["Both edges belong to the majority spin.", "HSE06 with spin–orbit coupling isn't set up here for magnets. The change that the coupling makes in r²SCAN would leave a gap of 3.26 eV, but what it does to this partly filled shell there needn't hold in HSE06.", "The remaining notes are on the crystal's structure and ground state.", "The ground state's moments on plutonium are the spins alone, without the orbital moments that spin–orbit coupling brings. The real moments on plutonium, and their order, may be quite different, or they may vanish.", "The magnetic order is undecided, since the lowest states are too close to rank with confidence."]}, "run_times": {"this_property": ["HSE06 single point with band energies, 2 runs (12 atoms, 48 k-points, bands at 5 k-points, spin-polarised): 3.7 to 5.2 min each on 16 vCPUs (Intel Xeon).", "PBEsol+U single point, 2 runs (12 atoms, 16 k-points, spin-polarised): 8 to 12 s each on 4 vCPUs (Intel Xeon).", "PBEsol+U search for the lowest filling of the orbitals (12 atoms, 16 k-points, spin-polarised, light settings): 30 s on 4 vCPUs (Intel Xeon).", "Together these used 2.4 vCPU-hours."]}}